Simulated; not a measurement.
{"formula": "La6SnP2Se3", "space_group": "C2/m", "property": "Bader charges", "method": {"name": "r²SCAN+rVV10, with Bader's analysis of the density", "program": "our DFT code", "known_error": "In our tests on over 100 crystals, our DFT code's and VASP's mean charges of an element differed by 0.01 e in the median, and by about 0.3 e at most, in perchlorates, where our DFT code's match a calculation with all the electrons."}, "notes": ["Sites are numbered by element in the order of the structure's list, and are given only where an element's atoms differ by 0.05 e or more.", "A Bader charge is not an oxidation state: in a salt it's usually smaller, and in an alloy it also counts how the atoms share the space.", "Our own script averages the atoms' charges, and gives any maximum of the density on a bond between two like atoms of a non-metal or metalloid to those atoms.", "Electrons between the atoms, as in an electride, count as an atom's unless the density has a maximum there.", "The values leave out spin–orbit coupling."], "structure": {"cell": {"a": 19.001, "b": 4.349, "c": 8.737, "beta": 103.4}, "sites": [["La", "4i", 0.1692, 0, 0.0964], ["La", "4i", 0.1706, 0, 0.5742], ["La", "4i", 0.4956, 0, 0.7418], ["Sn", "2a", 0, 0, 0], ["P", "4i", 0.3311, 0, 0.6634], ["Se", "2c", 0, 0, 0.5], ["Se", "4i", 0.3344, 0, 0.1686]], "relaxed_in": "r²SCAN+rVV10", "starting_structure": "a calculated one from the Alexandria database"}, "values": {"mean_charges_e": {"La": 1.61, "Sn": -1.72, "P": -1.84, "Se": -1.42}, "charges_of_unlike_sites_e": {"La1": 1.62, "La2": 1.66, "La3": 1.55}, "mean_basin_volumes_Å3": {"La": 23.4, "Sn": 40.6, "P": 33.4, "Se": 34.4}}, "ground_state": {"method": "r²SCAN+rVV10", "program": "our DFT code", "energy_above_hull_meV_per_atom": 32, "magnetic_order": "none"}, "run_times": {"this_property": ["Our DFT code, r²SCAN+rVV10 single point with Bader charges (12 atoms, 288 k-points): 29 s on 16 vCPUs (AMD EPYC)."]}}